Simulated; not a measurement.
{"formula": "ZrTi2Pd4Sb4", "space_group": "I-42m", "property": "elastic stiffness", "method": {"name": "r²SCAN, from the stresses under strains of about 1% with the atoms relaxed, at 0 K", "program": "dft", "known_error": "In our tests of r²SCAN on semiconductors and insulators without moments, the bulk modulus was typically 6% from the measured one (167 crystals), and the shear modulus 4%, mostly too high (57)."}, "notes": ["The constants are the independent ones, in Voigt's notation, with x along a and y in the plane of a and b.", "The first three moduli are a polycrystal's, as Hill's means of Reuss's and Voigt's bounds, and they give the sound speeds and the Debye temperature. The hydrostatic bulk modulus is a single crystal's, in the limit of zero pressure. The minimum conductivity is Cahill's estimate of what vibrations alone would carry in the same solid fully disordered, at high temperature, and isn't the crystal's.", "An elastically stable crystal can still have unstable vibrations.", "The values leave out spin–orbit coupling."], "caution": "The crystal's structure or ground state is in some doubt; see the notes after the results.", "structure": {"cell": {"a": 6.244, "c": 12.281}, "sites": [["Zr", "2a", 0, 0, 0], ["Ti", "4d", 0, 0.5, 0.25], ["Pd", "8i", 0.2415, 0.2415, 0.1325], ["Sb", "4c", 0, 0.5, 0], ["Sb", "4e", 0, 0, 0.2607]], "relaxed_in": "r²SCAN", "starting_structure": "a calculated one from the Open Quantum Materials Database"}, "values": {"bulk_modulus_GPa": 114, "shear_modulus_GPa": 41.6, "young_modulus_GPa": 111, "poisson_ratio": 0.34, "elastically_stable": true, "elastic_constants_GPa": {"C11": 157, "C12": 96.2, "C13": 93.6, "C33": 150, "C44": 49.8, "C66": 55.7}, "density_g_per_cm3": 7.63, "hydrostatic_bulk_modulus_GPa": 114, "bulk_modulus_bounds_GPa": [114, 114], "shear_modulus_bounds_GPa": [40.1, 43.1], "universal_anisotropy_index": 0.37, "bulk_over_shear_modulus": 2.75, "young_moduli_along_x_y_z_GPa": [83.8, 83.8, 80.9], "linear_compressibilities_along_x_y_z_per_TPa": [2.77, 2.77, 3.21], "longitudinal_sound_speed_km_per_s": 4.72, "transverse_sound_speed_km_per_s": 2.34, "mean_sound_speed_km_per_s": 2.62, "debye_temperature_K": 279, "minimum_lattice_thermal_conductivity_W_per_m_K": 0.67}, "ground_state": {"method": "r²SCAN", "program": "dft", "energy_above_hull_meV_per_atom": 9, "magnetic_order": "none"}, "notes_on_the_results": {"notes": ["The remaining notes are on the crystal's structure and ground state.", "Without spin–orbit coupling, a narrow gap in r²SCAN of a compound of Sb, Te, Hg or Tl can be too wide as well as too narrow."]}, "run_times": {"this_property": ["r²SCAN relaxation in a fixed cell for the elastic constants, 5 runs (11 atoms, 245 k-points): from 17 s (2 steps) to 48 s (4 steps) on 16 vCPUs (AMD EPYC), summing to 3.0 min."]}}